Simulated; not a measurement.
{"formula": "Sr2CoCmO6", "space_group": "P-1", "property": "band gap", "method": {"name": "HSE06, without phonons or spin–orbit coupling", "program": "dft", "known_error": "We have no test on such magnets, and in our tests on four magnetic dioxides of actinides HSE06 missed the measured gap by 0.3 eV on average."}, "notes": ["Whether the gap is direct is judged in the zone of the magnetic cell, which is twice as large as the crystal's primitive cell and folds its bands.", "HSE06 can hold up moments and open a false gap in a compound that is really a metal, as many with one d electron or a mixed valence are.", "HSE06 with spin–orbit coupling isn't set up here for magnets.", "The remaining notes are on the crystal's structure and ground state.", "Nearly all the compounds of Cm from which the hull is built are copies of like elements' compounds, so a missing competing phase is likelier than usual.", "r²SCAN+U can choose the wrong magnetic order, or give one to a crystal that really has none.", "With a U, an order of the d orbitals can distort a crystal far more than it really does."], "caution": "The crystal's structure or ground state is in some doubt; see the notes after the results.", "values": {"band_gap_eV": 1.22, "gap_type": "indirect", "least_direct_gap_eV": 1.35, "band_gap_with_spin_orbit_eV": null, "sizes_of_the_largest_moments_within_atomic_spheres_μB": {"Cm": 5.32, "Co": 2.85, "O": 0.15}}, "structure": {"cell": {"a": 5.612, "b": 5.721, "c": 5.791, "alpha": 91.28, "beta": 118.84, "gamma": 118.61}, "sites": [["Sr", "2i", 0.4886, 0.7479, 0.2345], ["Co", "1a", 0, 0, 0], ["Cm", "1g", 0, 0.5, 0.5], ["O", "2i", 0.0574, 0.2915, 0.7949], ["O", "2i", 0.0928, 0.831, 0.8126], ["O", "2i", 0.4973, 0.2655, 0.3181]], "relaxed_in": "r²SCAN+U (U = 2.3 eV on Co)", "starting_structure": "a guess, made by putting other elements into another crystal's structure, with its cell estimated from like compounds, by learned potentials and a fit to DFT's volumes"}, "ground_state": {"method": "r²SCAN+U", "program": "dft", "energy_above_hull_meV_per_atom": 38, "band_gap_eV": 0.58, "band_gap_with_spin_orbit_eV": 0.62, "magnetic_order": "antiferromagnetic", "kind_of_order_is_decided_in_this_method": false}, "notes_on_the_results": {"notes": ["The remaining notes are on the crystal's structure and ground state.", "The crystal's relaxation began in space group Fm-3m with 10 atoms in the primitive cell, and didn't keep that symmetry.", "One compound that might be among its lowest competing phases, Co₃Cm₄O₁₀ (structure by analogy, space group P2_1/c, with 68 atoms in its primitive cell), went uncalculated, so the energy above the hull may be too low.", "The magnetic order is undecided, since the states that were compared may fill their orbitals differently.", "Against the structure on which the magnetic orders were first compared, the lowest one's relaxation strains the crystal by up to 2.6% and shifts atoms by up to 0.42 Å."]}, "run_times": {"this_property": ["HSE06 single point with band energies (20 atoms, 24 k-points, bands at 6 k-points, spin-polarised): 8.9 min on 16 vCPUs (Intel Xeon)."]}}